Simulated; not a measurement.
{"series": "Ions by the loss of Br from GeF₄₋ₙBrₙ, in the gas", "what_changes": "the number of F ligands that Br replaces, n", "about": "These values are gathered from the members' own records, and the series may have further members that aren't given here. A pair of members is compared in the methods that have both. The methods disagree on it if two put it in opposite orders, each by more than any stated margin, and it's otherwise too close to tell if one is within that margin. Signs are counted likewise. A percentage is null where the mean size is within the margin. Agreement between methods doesn't show that they're right.", "quantities": [{"quantity": "the threshold at 0 K of dissociative attachment, with the electron on what is lost, in eV", "methods_and_checks": ["A threshold is the least energy that an electron has to bring for the parts at rest, with no barrier or resonance calculated, and a negative one means that the step gives out energy. Single points in PySCF, in a triple-zeta basis with diffuse functions (quadruple zeta for CCSD(T)), on ωB97X-D3(BJ) structures, with a shared spin–orbit shift and, unless the value is vertical, zero-point energy. A member may never have been made. Each ion has the lowest form that any start reached. Other isomers weren't searched for, and may lie lower. Thresholds of attachment aren't checked against measurements."], "members": [{"member": "e⁻ + GeF3Br → GeF3 + Br⁻", "ωB97M-V": 0.06, "PBE0-D3(BJ)": 0.1, "r²SCAN-D4": 0.04, "B2GP-PLYP-D3(BJ)": 0.16, "CCSD(T)": 0.2}, {"member": "e⁻ + GeF2Br2 → GeF2Br + Br⁻", "ωB97M-V": -0.06, "PBE0-D3(BJ)": -0.03, "r²SCAN-D4": -0.09, "B2GP-PLYP-D3(BJ)": 0.04, "CCSD(T)": 0.06}, {"member": "e⁻ + GeFBr3 → GeFBr2 + Br⁻", "ωB97M-V": -0.16, "PBE0-D3(BJ)": -0.13, "r²SCAN-D4": -0.21, "B2GP-PLYP-D3(BJ)": -0.06, "CCSD(T)": -0.06}, {"member": "e⁻ + GeBr4 → GeBr3 + Br⁻", "ωB97M-V": -0.26, "PBE0-D3(BJ)": -0.24, "r²SCAN-D4": -0.34, "B2GP-PLYP-D3(BJ)": -0.17, "CCSD(T)": -0.17}], "agreement": {"margin": 0.05, "all methods": {"on_each_member's_sign": {"agree": 2, "disagree": 1, "too_close_to_tell": 1}, "on_each_pair's_order": {"agree": 6, "disagree": 0}}, "PBE0-D3(BJ) against ωB97M-V": {"on_each_member's_sign": {"agree": 3, "disagree": 0, "too_close_to_tell": 1}, "on_each_pair's_order": {"agree": 6, "disagree": 0}, "mean_difference": 0.03, "mean_absolute_difference_as_percent_of_the_mean_size": 22.2, "mean_absolute_difference_in_changes_between_members_as_percent_of_their_mean_size": 5.7}, "r²SCAN-D4 against ωB97M-V": {"on_each_member's_sign": {"agree": 3, "disagree": 0, "too_close_to_tell": 1}, "on_each_pair's_order": {"agree": 6, "disagree": 0}, "mean_difference": -0.045, "mean_absolute_difference_as_percent_of_the_mean_size": 33.3, "mean_absolute_difference_in_changes_between_members_as_percent_of_their_mean_size": 18.9}, "B2GP-PLYP-D3(BJ) against ωB97M-V": {"on_each_member's_sign": {"agree": 3, "disagree": 0, "too_close_to_tell": 1}, "on_each_pair's_order": {"agree": 6, "disagree": 0}, "mean_difference": 0.0975, "mean_absolute_difference_as_percent_of_the_mean_size": 72.2, "mean_absolute_difference_in_changes_between_members_as_percent_of_their_mean_size": 2.8}, "CCSD(T) against ωB97M-V": {"on_each_member's_sign": {"agree": 3, "disagree": 1}, "on_each_pair's_order": {"agree": 6, "disagree": 0}, "mean_difference": 0.113, "mean_absolute_difference_as_percent_of_the_mean_size": 83.3, "mean_absolute_difference_in_changes_between_members_as_percent_of_their_mean_size": 16.0}}}, {"quantity": "the threshold at 0 K of dissociative ionisation, in eV", "methods_and_checks": ["A threshold is the least energy that an electron has to bring for the parts at rest, with no barrier or resonance calculated, and a negative one means that the step gives out energy. Single points in PySCF, in a triple-zeta basis with diffuse functions (quadruple zeta for CCSD(T)), on ωB97X-D3(BJ) structures, with a shared spin–orbit shift and, unless the value is vertical, zero-point energy. A member may never have been made. Each ion has the lowest form that any start reached. Other isomers weren't searched for, and may lie lower. The check that follows covers only the members that are marked as within it. On 16 measured thresholds of dissociative ionisation (of halomethanes, three hydrides and three carbonyls), ωB97M-V is off by a mean of 0.25 eV (2.1%), which passes the limit of 3% that was set beforehand, as do its trends."], "members": [{"member": "e⁻ + GeF3Br → GeF3⁺ + Br + 2 e⁻", "ωB97M-V": 13.41, "PBE0-D3(BJ)": 13.51, "r²SCAN-D4": 13.57, "B2GP-PLYP-D3(BJ)": 13.48, "CCSD(T)": 13.49}, {"member": "e⁻ + GeF2Br2 → GeF2Br⁺ + Br + 2 e⁻", "ωB97M-V": 12.36, "PBE0-D3(BJ)": 12.46, "r²SCAN-D4": 12.52, "B2GP-PLYP-D3(BJ)": 12.42, "CCSD(T)": 12.43}, {"member": "e⁻ + GeFBr3 → GeFBr2⁺ + Br + 2 e⁻", "ωB97M-V": 11.63, "PBE0-D3(BJ)": 11.71, "r²SCAN-D4": 11.76, "B2GP-PLYP-D3(BJ)": 11.67, "CCSD(T)": 11.69}, {"member": "e⁻ + GeBr4 → GeBr3⁺ + Br + 2 e⁻", "ωB97M-V": 11.1, "PBE0-D3(BJ)": 11.16, "r²SCAN-D4": 11.19, "B2GP-PLYP-D3(BJ)": 11.13, "CCSD(T)": 11.15}], "agreement": {"margin": 0.05, "all methods": {"on_each_member's_sign": {"agree": 4, "disagree": 0}, "on_each_pair's_order": {"agree": 6, "disagree": 0}}, "PBE0-D3(BJ) against ωB97M-V": {"on_each_member's_sign": {"agree": 4, "disagree": 0}, "on_each_pair's_order": {"agree": 6, "disagree": 0}, "mean_difference": 0.085, "mean_absolute_difference_as_percent_of_the_mean_size": 0.7, "mean_absolute_difference_in_changes_between_members_as_percent_of_their_mean_size": 1.8}, "r²SCAN-D4 against ωB97M-V": {"on_each_member's_sign": {"agree": 4, "disagree": 0}, "on_each_pair's_order": {"agree": 6, "disagree": 0}, "mean_difference": 0.135, "mean_absolute_difference_as_percent_of_the_mean_size": 1.1, "mean_absolute_difference_in_changes_between_members_as_percent_of_their_mean_size": 3.1}, "B2GP-PLYP-D3(BJ) against ωB97M-V": {"on_each_member's_sign": {"agree": 4, "disagree": 0}, "on_each_pair's_order": {"agree": 6, "disagree": 0}, "mean_difference": 0.05, "mean_absolute_difference_as_percent_of_the_mean_size": 0.4, "mean_absolute_difference_in_changes_between_members_as_percent_of_their_mean_size": 1.8}, "CCSD(T) against ωB97M-V": {"on_each_member's_sign": {"agree": 4, "disagree": 0}, "on_each_pair's_order": {"agree": 6, "disagree": 0}, "mean_difference": 0.065, "mean_absolute_difference_as_percent_of_the_mean_size": 0.5, "mean_absolute_difference_in_changes_between_members_as_percent_of_their_mean_size": 1.3}}}, {"quantity": "the threshold at 0 K of dissociative attachment, with the electron on what remains, in eV", "methods_and_checks": ["A threshold is the least energy that an electron has to bring for the parts at rest, with no barrier or resonance calculated, and a negative one means that the step gives out energy. Single points in PySCF, in a triple-zeta basis with diffuse functions (quadruple zeta for CCSD(T)), on ωB97X-D3(BJ) structures, with a shared spin–orbit shift and, unless the value is vertical, zero-point energy. A member may never have been made. Each ion has the lowest form that any start reached. Other isomers weren't searched for, and may lie lower. Thresholds of attachment aren't checked against measurements."], "members": [{"member": "e⁻ + GeF3Br → GeF3⁻ + Br", "ωB97M-V": -0.53, "PBE0-D3(BJ)": -0.3, "r²SCAN-D4": -0.24, "B2GP-PLYP-D3(BJ)": -0.34, "CCSD(T)": -0.31}, {"member": "e⁻ + GeF2Br2 → GeF2Br⁻ + Br", "ωB97M-V": -0.68, "PBE0-D3(BJ)": -0.47, "r²SCAN-D4": -0.44, "B2GP-PLYP-D3(BJ)": -0.5, "CCSD(T)": -0.5}, {"member": "e⁻ + GeFBr3 → GeFBr2⁻ + Br", "ωB97M-V": -0.8, "PBE0-D3(BJ)": -0.6, "r²SCAN-D4": -0.59, "B2GP-PLYP-D3(BJ)": -0.62, "CCSD(T)": -0.64}, {"member": "e⁻ + GeBr4 → GeBr3⁻ + Br", "ωB97M-V": -0.89, "PBE0-D3(BJ)": -0.71, "r²SCAN-D4": -0.72, "B2GP-PLYP-D3(BJ)": -0.73, "CCSD(T)": -0.78}], "agreement": {"margin": 0.05, "all methods": {"on_each_member's_sign": {"agree": 4, "disagree": 0}, "on_each_pair's_order": {"agree": 6, "disagree": 0}}, "PBE0-D3(BJ) against ωB97M-V": {"on_each_member's_sign": {"agree": 4, "disagree": 0}, "on_each_pair's_order": {"agree": 6, "disagree": 0}, "mean_difference": 0.205, "mean_absolute_difference_as_percent_of_the_mean_size": 28.3, "mean_absolute_difference_in_changes_between_members_as_percent_of_their_mean_size": 13.3}, "r²SCAN-D4 against ωB97M-V": {"on_each_member's_sign": {"agree": 4, "disagree": 0}, "on_each_pair's_order": {"agree": 6, "disagree": 0}, "mean_difference": 0.228, "mean_absolute_difference_as_percent_of_the_mean_size": 31.4, "mean_absolute_difference_in_changes_between_members_as_percent_of_their_mean_size": 32.5}, "B2GP-PLYP-D3(BJ) against ωB97M-V": {"on_each_member's_sign": {"agree": 4, "disagree": 0}, "on_each_pair's_order": {"agree": 6, "disagree": 0}, "mean_difference": 0.178, "mean_absolute_difference_as_percent_of_the_mean_size": 24.5, "mean_absolute_difference_in_changes_between_members_as_percent_of_their_mean_size": 7.5}, "CCSD(T) against ωB97M-V": {"on_each_member's_sign": {"agree": 4, "disagree": 0}, "on_each_pair's_order": {"agree": 6, "disagree": 0}, "mean_difference": 0.168, "mean_absolute_difference_as_percent_of_the_mean_size": 23.1, "mean_absolute_difference_in_changes_between_members_as_percent_of_their_mean_size": 29.2}}}]}